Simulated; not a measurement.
{"formula": "ErAu", "space_group": "Pm-3m", "property": "relaxed structure and ground state", "method": {"name": "vdW-DF-cx", "program": "VASP 6.6.1", "in_general": "The crystal is relaxed with density functional theory in VASP, a plane-wave PAW code, using vdW-DF-cx, a nonlocal van der Waals functional, with spin. DFT starts from a learned potential's guess (PET-MAD or PET-OMat) where that lies near the starting structure, and from the starting structure too where the guess goes far. A few collinear magnetic orders are tried wherever a moment survives, and the relaxation keeps the starting symmetry unless such an order lowers it. All this is at 0 K, for perfectly ordered crystals, without zero-point energy, spin–orbit coupling or a Hubbard U. VASP gives the energies, forces and stresses, and our own optimiser moves the atoms and the cell, with the stress corrected for the finite cutoff.", "caveats": ["Holding 4f in the core can leave false steps in formation energy against La and Lu, which keep it in the valence. We haven't measured them in vdW-DF-cx. A frozen 4f shell overstates the lanthanides' contraction. In our r²SCAN tests against measured cells, insulators' volumes were typically 2% too large with Pr or Nd and 1 to 2% too small with Dy to Tm, against 0.5% too large with Y, La or Lu.", "Our PAW files hold the 4f electrons of Er in the core, as those of a trivalent ion, so its 4f moments and levels are left out unless a method treats that shell by name."]}, "notes": ["Er is calculated as trivalent, with its 4f electrons held in the core, so their moment and levels are left out.", "Holding 4f in the core can leave false steps in formation energy against La and Lu, which keep it in the valence. We haven't measured them in vdW-DF-cx. A frozen 4f shell overstates the lanthanides' contraction. In our r²SCAN tests against measured cells, insulators' volumes were typically 2% too large with Pr or Nd and 1 to 2% too small with Dy to Tm, against 0.5% too large with Y, La or Lu."], "values": {"volume_Å3_per_atom": 21.69, "density_g_per_cm3": 13.94, "formation_energy_eV_per_atom": -0.916, "band_gap_eV": 0.0, "magnetic_order_without_4f_moments": "none"}, "structure": {"cell": {"a": 3.514}, "sites": [["Er", "1a", 0, 0, 0], ["Au", "1b", 0.5, 0.5, 0.5]], "relaxed_in": "vdW-DF-cx", "starting_structure": "a measured one from the Crystallography Open Database", "before_relaxation": {"space_group": "Pm-3m", "cell": {"a": 3.535}, "sites": [["Er", "1a", 0, 0, 0], ["Au", "1b", 0.5, 0.5, 0.5]]}}, "measured": ["Measured at an unlisted temperature: a = 3.535 Å (McMasters et al., Journal of the Less Common Metals, 1971; COD 1510124). The relaxed volume is 1.8% smaller."], "notes_on_the_results": {"notes": ["Relaxed ErAu: space group Pm-3m, 2 atoms in the primitive cell, 21.69 Å³ per atom, 13.94 g/cm³", "Neighbours: Er has 8 Au at 3.04 Å and 6 Er at 3.51 Å. Au has 8 Er at 3.04 Å and 6 Au at 3.51 Å.", "Formation energy: −0.916 eV per atom, from hcp Er (space group P6_3/mmc) and fcc Au (space group Fm-3m).", "Magnetism: no moments. No lower state came from starting with parallel or opposed spins. Er's 4f moment is left out, since its 4f electrons are held in the core.", "Band gap (vdW-DF-cx): none, so it is a metal. The density of states at the Fermi level, averaged over about 0.1 eV, is 0.48 per eV per atom."]}, "run_times": {"this_calculation": ["VASP, vdW-DF-cx single point, 7 runs (light settings): from 13 s (2 atoms, 1,024 k-points) to 61 s (4 atoms, 512 k-points, spin-polarised) on 16 vCPUs, summing to 3.8 min.", "The learned potential PET-OMat, finite-difference Hessian to precondition DFT's relaxation, 2 runs (2 atoms): 10 to 12 s each on 4 vCPUs (Intel Xeon).", "VASP, vdW-DF-cx relaxation, 2 runs (2 atoms, 3 steps): 33 s (11×11×11 k-mesh) and 47 s (2,916 k-points) on 16 vCPUs (Intel Xeon).", "VASP, vdW-DF-cx single point with band energies (2 atoms, 11×11×11 k-mesh, bands at 118 k-points): 26 s on 16 vCPUs (AMD EPYC).", "Together these used 90 vCPU-minutes."]}}